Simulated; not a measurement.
{"formula": "Ag6Se2ClF", "space_group": "R3", "property": "band gap", "method": {"name": "HSE06, without phonons or spin–orbit coupling, but for the values that name the coupling", "program": "dft", "known_error": "In our tests on 80 compounds of Cu or Ag, HSE06 missed the measured gap by 0.35 eV on average, and was usually too narrow."}, "notes": ["HSE06's band edges were sought on its k-mesh, at points where the ground state's bands lie at or near their edges, and where its own levels pointed to a narrower gap. So a place that symmetry doesn't fix is usually taken from those bands, and is only rough.", "Coordinates of k are in the reciprocal axes of the conventional cell."], "caution": "The crystal's structure or ground state is in some doubt; see the notes after the results.", "structure": {"cell": {"a": 6.352, "c": 17.221}, "sites": [["Ag", "9b", 0, 0.56, 0], ["Ag", "9b", 0.0744, 0.2964, 0.5359], ["Se", "3a", 0, 0, 0.2247], ["Se", "3a", 0, 0, 0.7717], ["Cl", "3a", 0, 0, -0.0027], ["F", "3a", 0, 0, 0.4299]], "relaxed_in": "r²SCAN", "starting_structure": "a calculated one from the Alexandria database"}, "values": {"band_gap_eV": 1.03, "gap_type": "indirect", "valence_top_at": "near k = (0.24, 0.2, 1.21)", "conduction_bottom_at": "Γ", "least_direct_gap_eV": 1.64, "least_direct_gap_at": "near k = (0, 0, 1.25)", "band_gap_with_spin_orbit_eV": 1.01}, "ground_state": {"method": "r²SCAN", "program": "dft", "energy_above_hull_meV_per_atom": 29, "band_gap_eV": 0.62, "magnetic_order": "none"}, "notes_on_the_results": {"notes": ["The gap with spin–orbit coupling is HSE06's, less the 0.02 eV that the coupling takes from the gap in r²SCAN on this structure.", "The remaining notes are on the crystal's structure and ground state.", "The crystal's relaxation moved far from the starting structure."]}, "run_times": {"this_property": ["HSE06 single point with band energies (10 atoms, 98 k-points, bands at 9 k-points): 2.0 min on 16 vCPUs (Intel Xeon).", "HSE06 single point (10 atoms, 98 k-points): 37 s on 16 vCPUs (Intel Xeon).", "r²SCAN+SOC single point with band energies (10 atoms, 98 k-points, with a search for the band edges over many further k-points): 63 s on 16 vCPUs (Intel Xeon).", "Together these used 58 vCPU-minutes.", "Of these, the runs added for a study of the band edges with spin–orbit coupling (methods run: r²SCAN+SOC) used 17 vCPU-minutes.", "A calculation may also rest on runs that weren't added for it."]}}